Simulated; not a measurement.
{"formula": "Hf4Pd15In", "space_group": "P4/mmm", "property": "electric field gradients and quadrupole couplings", "method": {"name": "r²SCAN", "program": "our DFT code", "known_error": "In our tests on 74 crystals, 83 quadrupole couplings of various elements lay typically 10% from the measured ones, and within 25% four times in five, though small ones can be far off."}, "notes": ["The gradients are for atoms at rest. Vzz is the tensor's principal value of largest size. A coupling is the size of eQVzz/h, for the isotope's tabulated quadrupole moment Q (Stone, IAEA, INDC(NDS)-0833, 2021). A site's number counts its element's sites in the structure's order.", "Spin–orbit coupling is left out, which can move the gradients at and beside Hf and In. In our tests it moved some heavy elements' by next to nothing, and Bi's in Bi₂Se₃ by over half."], "caution": "Some of these results are doubtful; see the notes after them.", "values": {"sites": {"Hf1": {"Vzz_1e21_V_per_m2": null}, "Hf2": {"Vzz_1e21_V_per_m2": 0.15, "asymmetry": 0.0, "isotope": "177Hf", "quadrupole_coupling_size_MHz": 11.8, "highest_NQR_line_MHz": 2.54}, "Pd1": {"Vzz_1e21_V_per_m2": -7.41, "asymmetry": 0.0, "isotope": "105Pd", "quadrupole_coupling_size_MHz": 118, "highest_NQR_line_MHz": 35.5}, "Pd2": {"Vzz_1e21_V_per_m2": -9.42, "asymmetry": 0.02, "isotope": "105Pd", "quadrupole_coupling_size_MHz": 150, "highest_NQR_line_MHz": 45.1}, "Pd3": {"Vzz_1e21_V_per_m2": -10.0, "asymmetry": 0.0, "isotope": "105Pd", "quadrupole_coupling_size_MHz": 160, "highest_NQR_line_MHz": 48.0}, "Pd4": {"Vzz_1e21_V_per_m2": -9.47, "asymmetry": 0.0, "isotope": "105Pd", "quadrupole_coupling_size_MHz": 151, "highest_NQR_line_MHz": 45.3}, "Pd5": {"Vzz_1e21_V_per_m2": -10.0, "asymmetry": 0.05, "isotope": "105Pd", "quadrupole_coupling_size_MHz": 160, "highest_NQR_line_MHz": 48.0}, "Pd6": {"Vzz_1e21_V_per_m2": -8.96, "asymmetry": 0.08, "isotope": "105Pd", "quadrupole_coupling_size_MHz": 143, "highest_NQR_line_MHz": 42.8}, "In": {"Vzz_1e21_V_per_m2": 1.54, "asymmetry": 0.0, "Vzz_axis": "along c", "isotope": "115In", "quadrupole_coupling_size_MHz": 28.7, "highest_NQR_line_MHz": 4.79}}}, "structure": {"cell": {"a": 3.982, "c": 19.944}, "sites": [["Hf", "2g", 0, 0, 0.1976], ["Hf", "2g", 0, 0, 0.3994], ["Pd", "1c", 0.5, 0.5, 0], ["Pd", "2e", 0, 0.5, 0.5], ["Pd", "2h", 0.5, 0.5, 0.2022], ["Pd", "2h", 0.5, 0.5, 0.401], ["Pd", "4i", 0, 0.5, 0.1031], ["Pd", "4i", 0, 0.5, 0.3015], ["In", "1a", 0, 0, 0]], "relaxed_in": "r²SCAN", "starting_structure": "a guess, made by putting other elements into another crystal's structure, and relaxing or resizing it with learned potentials"}, "ground_state": {"method": "r²SCAN", "program": "our DFT code", "energy_above_hull_meV_per_atom": 0, "magnetic_order": "none"}, "notes_on_the_results": {"notes": ["In 10²¹ V/m², Vzz comes out as +0.28 (asymmetry 0.00) at Hf1. That isn't given as a value, since it changes much with the k-points.", "By Löwdin's projections, In's p orbital along the axis of Vzz holds 0.69 electrons, and the two across it 0.66 each on average. These counts move charge from anions to cations, so they compare only between sites with like neighbours, and to about 0.03 electron. In our tests an imbalance of under 0.2 electron followed the gradient poorly.", "The gradient at Pd1, Pd2, Pd3, Pd4, Pd5 and Pd6 is what is left of large parts that cancel. In our repeats of gradients over 0.3 × 10²¹ V/m² that passed our other checks, our DFT code's and VASP's sizes differed by over a quarter at 3 of 36 sites of Pd and 12 of 55 of Pt.", "At Hf2, Pd1, Pd2, Pd3, Pd4, Pd5 and Pd6, a coarser mesh of k-points may change the gradient by up to a quarter, or by 0.04 × 10²¹ V/m² where it is small."]}, "run_times": {"this_property": ["Our DFT code, r²SCAN single point with electric field gradients, 2 runs (20 atoms): 10 s (324 k-points) and 15 s (576 k-points) on 16 vCPUs (AMD EPYC).", "Our DFT code, r²SCAN single point (20 atoms, 676 k-points): 48 s on 16 vCPUs (Intel Xeon).", "Together these used 19 vCPU-minutes."]}}